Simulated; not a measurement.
{"material": "amorphous HfTiO₄ on 4H-SiC", "family": "amorphous insulators on GaN and silicon carbide", "design": {"channel": "4H-SiC", "host": "Hf", "guest": "Ti", "share": 0.5, "nitrogen": 0}, "what": "one cell of amorphous HfTiO₄", "formula": "Hf17Ti17O68", "method": "Quenched from the melt with the learned potential PET-MAD, which also gave the vibrations, and relaxed with its cell in r²SCAN (our DFT code). The gap with vibrations is from one snapshot, so its difference from the gap at rest is noisy. A gap is at Γ. It passes over one filled level for every 20 anions, and up to as many empty ones that are spread over fewer than ten atoms. The optical permittivity is from r²SCAN in VASP.", "check_against_measurements": {"summary": "Barriers for holes were compared with 18 photoemission values from three groups, mostly of simple oxides on GaN. A change of insulator within one group's values was 0.63 eV off, against 1.03 eV for predicting no change, but among the metal oxides alone it was hardly better than predicting no change. Barriers for electrons failed the same check (1.6 eV off, no better than no change), and oxynitrides, the interface's own dipole and the other properties are unchecked.", "properties": {"barrier for holes": {"bar": "missed, with an error in a change of 0.63 eV, where 0.5 was allowed and predicting no change gives 1.03", "least_change_taken_as_resolved": "0.65 eV"}}, "failed": {"barrier for electrons": "an error in a change of 1.63 eV, against a bar of 0.50 and 1.60 for predicting no change"}}, "known_limit": "Against 12 measured cases on GaN and SiC, ten of this method's conduction edges were within about 0.8 eV, as often high as low. MgO's was about 3 eV too low, and that of an oxide of Al and Ti 1.5 eV too high. So a change in the barrier for electrons between insulators was no better than predicting none.", "caveats": ["By our own rule, a cell is partly crystallised if its cations' strongest Bragg peak is over half a perfect crystal's. Glassy ones have 0.15 to 0.4 of it, and some lie between.", "The hybrid's gaps of these glasses can miss those of real films by about 2 eV either way. Silica's is 9.9 eV against a measured 8.9 (Afanas'ev and Stesmans, 2000), and MgO's barriers on GaN are 2.3 eV for holes and 0.1 for electrons, against a measured 1.2 and 2.8 (Supardan and colleagues, 2019)."], "quench_ps": 13.8, "partly_crystallised": false, "density_g_cm3": 6.191, "optical_permittivity_zz": 4.449, "gap_ev": {"r2scan": 3.359, "hse06": 4.58, "dielectric_dependent_pbe0": 5.103, "dielectric_dependent_pbe0_with_vibrations": 5.148}, "cations": {"Hf": {"anions_around": 6.176, "median_bond_angstrom": 2.107}, "Ti": {"anions_around": 5.412, "median_bond_angstrom": 1.926}}, "largest_force_left_ev_angstrom": 0.03, "structure_from_learned_potential": {"lattice_angstrom": [[11.009, 0.0, 0.0], [0.0, 11.009, 0.0], [0.0, 0.0, 11.009]], "sites_fractional": [["Hf", 0.5815, 0.2883, 0.0076], ["O", 0.2344, 0.3709, 0.4934], ["Ti", 0.8413, 0.3902, 0.5149], ["O", 0.7263, 0.3976, 0.7716], ["Ti", 0.5938, 0.0784, 0.7677], ["O", 0.6673, 0.4134, 0.5232], ["O", 0.5887, 0.539, 0.2535], ["Ti", 0.9757, 0.1788, 0.3929], ["O", 0.9929, 0.793, 0.4991], ["O", 0.6631, 0.7379, 0.5553], ["O", 0.0051, 0.3404, 0.4452], ["Hf", 0.5829, 0.3363, 0.6754], ["O", 0.2599, 0.381, 0.257], ["O", 0.4188, 0.3954, 0.7012], ["O", 0.7873, 0.7911, 0.3686], ["Ti", 0.6284, 0.8507, 0.4365], ["Ti", 0.8457, 0.0801, 0.9003], ["Ti", 0.9522, 0.5156, 0.304], ["Hf", 0.9364, 0.7847, 0.8439], ["Hf", 0.4654, 0.6252, 0.9031], ["O", 0.0852, 0.7345, 0.7608], ["O", 0.1541, 0.8029, 0.3022], ["O", 0.2233, 0.9245, 0.4811], ["O", 0.6106, 0.1665, 0.6171], ["O", 0.8137, 0.2238, 0.4816], ["O", 0.6201, 0.617, 0.7921], ["O", 0.1513, 0.5146, 0.6734], ["O", 0.8864, 0.5996, 0.8739], ["O", 0.9991, 0.7541, 0.0282], ["Hf", 0.8683, 0.828, 0.1818], ["O", 0.1004, 0.5553, 0.3628], ["Ti", 0.1486, 0.1977, 0.8858], ["Ti", 0.6731, 0.7792, 0.7371], ["Hf", 0.1907, 0.7675, 0.1092], ["O", 0.0942, 0.4306, 0.9421], ["O", 0.129, 0.1407, 0.3579], ["O", 0.9235, 0.1794, 0.2311], ["Hf", 0.2226, 0.4015, 0.072], ["Hf", 0.8308, 0.3146, 0.1424], ["O", 0.9792, 0.9459, 0.2688], ["Hf", 0.6144, 0.3897, 0.3403], ["O", 0.3486, 0.7676, 0.1936], ["O", 0.9294, 0.9625, 0.8191], ["Hf", 0.9829, 0.5537, 0.0289], ["O", 0.2164, 0.0543, 0.8673], ["O", 0.8367, 0.7483, 0.6855], ["O", 0.9918, 0.1644, 0.9589], ["O", 0.1846, 0.9597, 0.0966], ["Ti", 0.7351, 0.5133, 0.8788], ["Ti", 0.8438, 0.7173, 0.5118], ["O", 0.3382, 0.6156, 0.7649], ["O", 0.9077, 0.639, 0.2042], ["O", 0.8109, 0.4039, 0.3168], ["O", 0.2839, 0.8549, 0.6989], ["O", 0.6735, 0.9427, 0.6829], ["Ti", 0.249, 0.496, 0.3798], ["O", 0.3505, 0.086, 0.2646], ["O", 0.4651, 0.3103, 0.3891], ["O", 0.4386, 0.0221, 0.742], ["Ti", 0.0917, 0.3783, 0.605], ["Hf", 0.3372, 0.9127, 0.8683], ["O", 0.3353, 0.1317, 0.5389], ["O", 0.5077, 0.8116, 0.8434], ["O", 0.5806, 0.4658, 0.9606], ["O", 0.5289, 0.7866, 0.3176], ["O", 0.6999, 0.8618, 0.1493], ["O", 0.454, 0.8882, 0.4983], ["O", 0.3738, 0.5993, 0.3346], ["Ti", 0.3319, 0.0937, 0.1075], ["O", 0.9969, 0.4156, 0.1706], ["Hf", 0.3234, 0.7865, 0.3839], ["Hf", 0.3077, 0.2211, 0.3869], ["O", 0.1587, 0.5838, 0.1089], ["Hf", 0.6024, 0.8775, 0.0023], ["O", 0.7419, 0.8008, 0.893], ["Hf", 0.0371, 0.0674, 0.1247], ["O", 0.6876, 0.9989, 0.4421], ["O", 0.2574, 0.6739, 0.5138], ["O", 0.2921, 0.7612, 0.9554], ["Ti", 0.0686, 0.9084, 0.4148], ["O", 0.8144, 0.4609, 0.031], ["O", 0.6662, 0.0269, 0.9171], ["Ti", 0.4923, 0.6653, 0.2172], ["O", 0.6505, 0.2977, 0.1871], ["O", 0.7579, 0.2206, 0.0024], ["O", 0.2814, 0.2939, 0.9142], ["O", 0.4359, 0.9775, 0.0191], ["O", 0.1807, 0.1978, 0.0852], ["O", 0.4306, 0.2254, 0.0805], ["O", 0.9286, 0.3949, 0.6488], ["Hf", 0.7836, 0.0726, 0.578], ["O", 0.5546, 0.2312, 0.8349], ["O", 0.3434, 0.499, 0.9692], ["Hf", 0.2742, 0.4349, 0.7949], ["O", 0.5342, 0.7012, 0.0553], ["O", 0.8761, 0.5615, 0.4677], ["O", 0.9551, 0.0399, 0.4973], ["Ti", 0.3529, 0.9792, 0.59], ["O", 0.1472, 0.2812, 0.7275], ["O", 0.8955, 0.9745, 0.0567], ["Ti", 0.2191, 0.6937, 0.6754], ["O", 0.7936, 0.14, 0.7538]]}, "structure_after_r2scan": {"lattice_angstrom": [[10.885, 0.058, 0.426], [0.058, 11.146, -0.044], [0.426, -0.044, 10.929]], "sites_fractional": [["Hf", 0.5874, 0.288, 0.0145], ["O", 0.2399, 0.3882, 0.4802], ["Ti", 0.841, 0.4025, 0.5177], ["O", 0.7317, 0.3887, 0.7745], ["Ti", 0.5896, 0.0718, 0.7735], ["O", 0.6639, 0.4118, 0.527], ["O", 0.6099, 0.5637, 0.2672], ["Ti", 0.982, 0.1935, 0.3885], ["O", 0.9895, 0.7898, 0.497], ["O", 0.6523, 0.7289, 0.5658], ["O", 0.0054, 0.3637, 0.4333], ["Hf", 0.584, 0.3306, 0.6857], ["O", 0.2646, 0.3903, 0.2391], ["O", 0.4134, 0.3753, 0.7074], ["O", 0.7854, 0.8027, 0.3765], ["Ti", 0.6107, 0.8744, 0.4784], ["Ti", 0.8346, 0.0688, 0.9035], ["Ti", 0.9655, 0.5125, 0.3017], ["Hf", 0.9266, 0.7778, 0.8354], ["Hf", 0.4539, 0.6045, 0.9145], ["O", 0.0929, 0.7334, 0.7667], ["O", 0.1768, 0.8148, 0.3133], ["O", 0.2072, 0.934, 0.5049], ["O", 0.6107, 0.1653, 0.6216], ["O", 0.8323, 0.2329, 0.5014], ["O", 0.6196, 0.6061, 0.798], ["O", 0.1588, 0.5181, 0.6722], ["O", 0.8878, 0.5922, 0.8668], ["O", 0.9508, 0.7538, 0.023], ["Hf", 0.8531, 0.8202, 0.1842], ["O", 0.1073, 0.5659, 0.3598], ["Ti", 0.1337, 0.1738, 0.8297], ["Ti", 0.6574, 0.7666, 0.7382], ["Hf", 0.2209, 0.7731, 0.1294], ["O", 0.105, 0.4461, 0.9357], ["O", 0.1401, 0.1704, 0.3845], ["O", 0.9415, 0.1762, 0.2257], ["Hf", 0.2059, 0.3642, 0.0707], ["Hf", 0.841, 0.3113, 0.138], ["O", 0.9945, 0.9243, 0.2494], ["Hf", 0.6227, 0.4091, 0.3416], ["O", 0.3853, 0.8141, 0.2014], ["O", 0.9363, 0.9543, 0.8321], ["Hf", 0.9843, 0.5652, 0.0271], ["O", 0.2061, 0.0333, 0.7843], ["O", 0.8316, 0.7474, 0.6813], ["O", 0.0034, 0.1497, 0.9483], ["O", 0.1835, 0.9365, 0.0437], ["Ti", 0.7407, 0.5066, 0.88], ["Ti", 0.8317, 0.7185, 0.5074], ["O", 0.3398, 0.5987, 0.7729], ["O", 0.9039, 0.6318, 0.2116], ["O", 0.8186, 0.3949, 0.3126], ["O", 0.3078, 0.8335, 0.7101], ["O", 0.6619, 0.9363, 0.6592], ["Ti", 0.2615, 0.5069, 0.3565], ["O", 0.3635, 0.0915, 0.276], ["O", 0.465, 0.3343, 0.3806], ["O", 0.4348, 0.022, 0.7578], ["Ti", 0.0921, 0.3986, 0.5902], ["Hf", 0.3264, 0.9059, 0.8784], ["O", 0.3323, 0.1448, 0.5558], ["O", 0.509, 0.8116, 0.8434], ["O", 0.5829, 0.4582, 0.9711], ["O", 0.531, 0.7845, 0.3652], ["O", 0.6729, 0.8224, 0.1571], ["O", 0.4417, 0.9194, 0.5188], ["O", 0.3727, 0.6188, 0.296], ["Ti", 0.3407, 0.1004, 0.1186], ["O", 0.016, 0.4109, 0.1583], ["Hf", 0.3378, 0.808, 0.3992], ["Hf", 0.3194, 0.2288, 0.4004], ["O", 0.1436, 0.6178, 0.1066], ["Hf", 0.5911, 0.8655, 0.0034], ["O", 0.7322, 0.7981, 0.8899], ["Hf", 0.0315, 0.0458, 0.1089], ["O", 0.6847, 0.0098, 0.431], ["O", 0.2797, 0.6787, 0.5134], ["O", 0.3188, 0.745, 0.9659], ["Ti", 0.0638, 0.9061, 0.4183], ["O", 0.823, 0.4556, 0.0321], ["O", 0.6603, 0.0193, 0.9209], ["Ti", 0.5248, 0.6936, 0.2221], ["O", 0.6541, 0.3079, 0.1874], ["O", 0.7669, 0.2153, 0.0019], ["O", 0.2457, 0.2605, 0.9009], ["O", 0.4296, 0.9833, 0.0145], ["O", 0.1825, 0.173, 0.1151], ["O", 0.4204, 0.2372, 0.0796], ["O", 0.9292, 0.4322, 0.6426], ["Hf", 0.7788, 0.0732, 0.567], ["O", 0.559, 0.2254, 0.8444], ["O", 0.3382, 0.4654, 0.9686], ["Hf", 0.2587, 0.4288, 0.7989], ["O", 0.5352, 0.6866, 0.0499], ["O", 0.8644, 0.5655, 0.4535], ["O", 0.9513, 0.0402, 0.4732], ["Ti", 0.3185, 0.9976, 0.6184], ["O", 0.1289, 0.2846, 0.7027], ["O", 0.8665, 0.9797, 0.0704], ["Ti", 0.2344, 0.6877, 0.6803], ["O", 0.7938, 0.1157, 0.7499]]}, "run_times": ["r²SCAN and HSE06 on the channel's crystal in our DFT code (8 atoms): 8 s on 16 vCPUs (Intel Xeon).", "melt, quench and vibrations of the glass with PET-MAD, 6 runs (102 atoms): 2,140 to 2,190 s each on 4 vCPUs (AMD EPYC).", "r²SCAN relaxation of the glass in our DFT code, 6 runs (102 atoms): 198 to 529 s each on 16 vCPUs (AMD EPYC, Intel Xeon).", "levels of the glass in our DFT code, once with HSE06 and twice with dielectric-dependent PBE0, 6 runs (102 atoms): 435 to 1,007 s each on 16 vCPUs (AMD EPYC, Intel Xeon).", "melt and quench of the insulator on the channel with PET-MAD, 10 runs (276 atoms): 799 to 1,924 s each on 16 vCPUs (AMD EPYC, Intel Xeon).", "r²SCAN relaxation of the stack in our DFT code, 10 runs (372 atoms): 193 to 363 s each on 16 vCPUs (AMD EPYC, Intel Xeon)."]}